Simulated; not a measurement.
{"reaction": "HfCl4(PMe3) → HfCl4 + PMe3", "what": "Loss of PMe3 from tetrachloro(trimethylphosphine)hafnium as a neutral molecule, in the gas", "ligands": {"PMe3": "trimethylphosphine"}, "about": "Each species is calculated as one uncharged molecule in vacuum, in its lowest form found, whatever its form in a real solid, liquid or vapour. Molecules are chosen to fill series, and some have never been made.", "series": ["Loss of PMe3 from MCl4(PMe3) as a neutral molecule, in the gas", "Loss of L from HfCl4L as a neutral molecule, in the gas", "Loss of PMe3 from Hf(PMe3)Z4 as a neutral molecule, in the gas"], "method": {"program": "The DFT code, in Gaussian basis sets, with all electrons and scalar relativity (X2C).", "structures": "Shapes, conformers and spins were searched with the learned potential OrbMol-v2. The lowest few of each spin were then relaxed in PBE0-D3(BJ), which also gave the harmonic vibrations. That used x2c-TZVPPall on C and H, and the energies' basis on other atoms.", "energies": "Single points on those structures, each with a search for lower electronic states, in x2c-TZVPPall (quadruple zeta from K on) with added diffuse functions, and with no counterpoise correction. Open shells are unrestricted, and so is a singlet where that lowers it. Each species has the spin that is lowest in ωB97M-V, which is the main method. ωB97M(2) is a double hybrid.", "CCSD(T)": "On restricted Hartree–Fock orbitals, in x2c-TZVPPall, plus MP2's change on going to x2c-QZVPPall with added diffuse functions. Hf to Hg instead have cc-pwCVTZ-PP and cc-pwCVQZ-PP, with core potentials. The valence is correlated, with any shells just under it, and the rest is frozen. It isn't extrapolated to a complete basis.", "thermal_terms": "An ideal gas at 1 bar, of rigid rotors with PBE0-D3(BJ)'s unscaled harmonic vibrations. The entropy of modes under about 100 cm⁻¹ is damped by Grimme's formula. Only one conformer counts, so entropies and free energies of floppy molecules are rough. All the methods share these terms, and the spin–orbit shift.", "charges_and_bond_orders": "Intrinsic charges and spin populations come from the DFT code's own form of intrinsic atomic orbitals, and bond orders are Wiberg–Mayer indices in similar orbitals.", "spin_orbit_coupling": "Its shift is that of self-consistent two-component PBE0, in a triple-zeta basis with spin–orbit core potentials on heavy atoms. A light degenerate radical has its first-order lowering instead, and a free F, Cl or Br atom has its hydride's shift plus that lowering (an atom's from the DFT code's built-in PBE atom)."}, "check_against_measurements": "This reaction counts as unchecked, as the check had too few cases like it. On 25 measured binding enthalpies of neutral ligands (mostly CO on transition metals, and amines and ethers on group 13), ωB97M-V is off by a mean of 13 kJ/mol (12%), and misses the marks that were set beforehand.", "check_of_the_search": "Of 139 random reactions that were searched again, with 2.5 times the effort and other random starts, 0 of 263 species and 2 of 32 saddles came out over 4 kJ/mol lower. The largest fall in a barrier was 41 kJ/mol (13%). The reaction enthalpies moved by a mean of 0.1 kJ/mol (0.04%). That leaves out 1 whose repeat hadn't ended.", "products_less_reactants": {"enthalpy_at_298_K_kJ_per_mol": {"ωB97M-V": 98.9, "PBE0-D3(BJ)": 106.3, "r²SCAN-D4": 97.4, "ωB97M(2)": 101.3, "CCSD(T)": 96.8}, "agreement": "The 5 values agree on its sign. They span 9 kJ/mol, or 10% of ωB97M-V's.", "its_parts_kJ_per_mol": {"ωB97M-V electronic energy": 106.0, "spin–orbit shift": -0.1, "PBE0-D3(BJ) zero-point energy": -5.2, "heating to 298 K": -1.8}, "PBE0-D3(BJ)_entropy_at_298_K_J_per_mol_K": 158, "ωB97M-V_Gibbs_energy_at_1_bar_kJ_per_mol": {"298 K": 52, "500 K": 18, "700 K": -16}, "D3(BJ)_dispersion's_part_of_PBE0's_value_kJ_per_mol": 26.0}, "the_broken_bond_in_PBE0-D3(BJ)": {"ligand": "PMe3", "distances_Å": {"Hf–P": 2.771}, "bond_order": 0.43, "relaxed_force_constant_N_per_m": 86, "ligand's_intrinsic_charge_e": 0.29, "ligand's_Bader_charge_e": 0.15, "electronic_energy_to_part_the_unrelaxed_fragments_kJ_per_mol": 152, "their_relaxation_afterwards_kJ_per_mol": {"the rest": -29, "the ligand": -10}}, "ceilings_on_the_rate": {"method": "A rough ceiling, as no path was searched: the equilibrium constant, times the rate at which the two products would rejoin if every collision of hard spheres 5 Å across did so, and at most kT/h. A barrier to rejoining, a change of spin or the need to line up makes the real rate lower, perhaps by powers of ten. It's the forward rate alone, in the high-pressure limit, so a small molecule at a reactor's pressure can be far slower, and a surface far faster. The rates aren't checked against measurements, and an error of 10 kJ/mol changes one 8-fold at 300 °C. The methods share their entropies, whose error can be tenfold too, and isn't in the spread.", "200 °C": {"log10_of_the_rate_per_s": {"ωB97M-V": 7.2, "PBE0-D3(BJ)": 6.4, "r²SCAN-D4": 7.4, "ωB97M(2)": 7.0, "CCSD(T)": 7.5}, "spread_across_methods_in_powers_of_ten": 1.0, "in_ωB97M-V": {"set_by": "the products' parting", "ΔH_kJ_per_mol": 96, "log10_of_the_prefactor_of_exp(−ΔH/RT)_per_s": 17.9}}, "300 °C": {"log10_of_the_rate_per_s": {"ωB97M-V": 9.2, "PBE0-D3(BJ)": 8.5, "r²SCAN-D4": 9.3, "ωB97M(2)": 8.9, "CCSD(T)": 9.3}, "spread_across_methods_in_powers_of_ten": 0.9, "in_ωB97M-V": {"set_by": "the products' parting", "ΔH_kJ_per_mol": 95, "log10_of_the_prefactor_of_exp(−ΔH/RT)_per_s": 17.8}}, "400 °C": {"log10_of_the_rate_per_s": {"ωB97M-V": 10.5, "PBE0-D3(BJ)": 9.9, "r²SCAN-D4": 10.6, "ωB97M(2)": 10.3, "CCSD(T)": 10.7}, "spread_across_methods_in_powers_of_ten": 0.7, "in_ωB97M-V": {"set_by": "the products' parting", "ΔH_kJ_per_mol": 93, "log10_of_the_prefactor_of_exp(−ΔH/RT)_per_s": 17.7}}}, "species": [{"species": "HfCl4(PMe3)", "name": "tetrachloro(trimethylphosphine)hafnium", "formula": "C3H9Cl4HfP", "spin": "singlet", "starts_relaxed": {"by the learned potential": 40, "by DFT, until clearly higher": 2}, "in_PBE0-D3(BJ)": {"bonds_to_the_centre": [{"ligand": "Cl", "count": 4, "distances_Å": {"Hf–Cl": 2.346}, "bond_order": 0.96, "relaxed_force_constant_N_per_m": 220, "ligand's_intrinsic_charge_e": -0.35}, {"ligand": "PMe3", "count": 1, "distances_Å": {"Hf–P": 2.771}, "bond_order": 0.43, "relaxed_force_constant_N_per_m": 86, "ligand's_intrinsic_charge_e": 0.29}], "angles_degrees": {"Cl–Hf–Cl": [99, 118], "Cl–Hf–P": [81, 180]}, "centre's_charge_e": {"intrinsic": 1.14, "Bader": 2.42}, "dipole_moment_D": 6.54, "highest_filled_level_eV": -7.64, "orbital_gap_eV": 5.93, "zero_point_energy_kJ_per_mol": 313.1, "entropy_at_298_K_J_per_mol_K": 526, "strongest_harmonic_infrared_bands_[cm⁻¹,km/mol]": [[347, 49], [363, 228], [965, 46], [979, 91], [1310, 32]], "atoms_Å": "Hf 0.000 0.000 0.000; Cl -1.109 -1.060 1.774; Cl 1.662 -1.604 -0.406; Cl -1.778 0.129 -1.523; Cl 0.637 1.974 1.093; C 1.334 0.301 -3.642; P 1.311 1.253 -2.095; C 3.061 1.618 -1.772; C 0.603 2.856 -2.570; H 1.862 0.839 -4.431; H 1.825 -0.656 -3.463; H 0.308 0.108 -3.956; H 3.134 2.264 -0.896; H 3.585 0.687 -1.558; H 3.527 2.111 -2.627; H 0.628 3.526 -1.710; H -0.437 2.712 -2.864; H 1.156 3.305 -3.397"}}, {"species": "HfCl4", "name": "hafnium tetrachloride", "formula": "Cl4Hf", "spin": "singlet", "starts_relaxed": {"by the learned potential": 16, "by DFT, until clearly higher": 3}, "in_PBE0-D3(BJ)": {"bonds_to_the_centre": [{"ligand": "Cl", "count": 4, "distances_Å": {"Hf–Cl": 2.302}, "bond_order": 1.08, "relaxed_force_constant_N_per_m": 263, "ligand's_intrinsic_charge_e": -0.31}], "angles_degrees": {"Cl–Hf–Cl": [109, 110]}, "centre's_charge_e": {"intrinsic": 1.23, "Bader": 2.42}, "dipole_moment_D": 0.0, "highest_filled_level_eV": -9.7, "orbital_gap_eV": 7.6, "zero_point_energy_kJ_per_mol": 12.5, "entropy_at_298_K_J_per_mol_K": 368, "strongest_harmonic_infrared_bands_[cm⁻¹,km/mol]": [[103, 8], [397, 250]], "atoms_Å": "Hf 0.000 0.000 0.000; Cl 0.549 -2.233 0.125; Cl 0.094 0.694 -2.193; Cl 1.488 1.227 1.257; Cl -2.131 0.312 0.813"}}, {"species": "PMe3", "name": "trimethylphosphine", "formula": "C3H9P", "smiles": "CP(C)C", "spin": "singlet"}], "run_times": ["search over shapes, conformers and spins, with the learned potential OrbMol-v2, 3 runs (5 to 18 atoms): 17 to 149 s each on 4 vCPUs (AMD EPYC).", "PBE0-D3(BJ) relaxations and vibrations, in the DFT code (18 atoms): 574 s on 8 vCPUs (AMD EPYC).", "single points in four functionals, with PBE0's charges and bond orders, in the DFT code (18 atoms): 238 s on 8 vCPUs (AMD EPYC).", "PBE0-D3(BJ) relaxations and vibrations, in the DFT code, 2 runs (5 to 13 atoms): 23 to 268 s each on 4 vCPUs (AMD EPYC).", "single points in four functionals, with PBE0's charges and bond orders, in the DFT code, 2 runs (5 to 13 atoms): 47 to 56 s each on 4 vCPUs (AMD EPYC).", "PBE0 single points without and with spin–orbit coupling, in the DFT code (18 atoms): 42 s on 8 vCPUs (AMD EPYC).", "CCSD(T) in a triple-zeta basis, and MP2 in a quadruple-zeta one, in the DFT code (18 atoms): 28 s on one H100.", "PBE0 single points without and with spin–orbit coupling, in the DFT code, 2 runs (5 to 13 atoms): 5 to 9 s each on 4 vCPUs (AMD EPYC).", "CCSD(T) in a triple-zeta basis, and MP2 in a quadruple-zeta one, in the DFT code, 2 runs (5 to 13 atoms): 18 to 23 s each on 16 vCPUs (AMD EPYC).", "PBE0-D3(BJ) single points of the two unrelaxed fragments, in the DFT code (5 atoms): 10 s on 8 vCPUs (AMD EPYC)."]}